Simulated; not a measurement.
{"stack_from_the_bottom_up": "Ru(0001) | 7 atomic planes of N-terminated TiN(111) | Ru(0001)", "subject": "The electrical resistance and the adhesion of a thin crystalline layer between two conductors, as at the floor of a via in a chip's wiring.", "series": ["Conductors on both sides of 7 atomic planes of N-terminated TiN(111) (what changes is the conductor, and with it the match of the lattices)", "Ru(0001) | 7 atomic planes of N-terminated TiN(111) | another conductor (what changes is that conductor, and with it the match of the lattices)", "Films of N-terminated TiN(111) between two crystals of Ru(0001) (what changes is the film's thickness)", "Liners between two crystals of Ru(0001) (what changes is the liner, which is one sheet, a film of about 1 nm, or a few such films)"], "method": {"structure": "Plane-wave PAW r²SCAN in our DFT code, at 0 K, with a smooth cutoff centred on 510 eV and no spin–orbit coupling. The slab has 139 atoms and 56 Å², with vacuum beyond it and a dipole correction. Its crystals share one plane lattice, at which each bulk was relaxed along the normal. Each lead's outer planes keep that bulk's spacing, and the upper ones move as one block. The rest was relaxed with 16 k-points in the plane and 0.2 eV of Gaussian smearing, without spin.", "search": "The learned potentials PET-MAD-XS and PET-MAD proposed forms, in 360 relaxations and short anneals. Those varied each crystal's translation and twin, and the number of each lead's atoms at its face (by whole formula units), which come from or go to its bulk. 2 of 2 independent searches ended within 0.01 J/m² of PET-MAD's lowest. r²SCAN relaxed 6 forms, and the lowest that kept both leads' crystals whole is given. The faces, their terminations and orientation, and the repeat were chosen, and not searched. The interfaces were kept sharp, so mixing and reaction weren't tried.", "resistance": "Landauer transmission at zero bias between two semi-infinite perfect crystals, from plane-wave PAW DFT in our DFT code, in r²SCAN, PBEsol and LAK (the meta-GGA of Lebeda, Aschebrock and Kümmel), all on one structure. The junction's potential comes from a slab of 238 atoms, with about 15 Å or more of each crystal, k-points that span 38 Å or more, a Gaussian smearing of 0.1 eV and no search for lower electronic states. Each crystal's potential comes from a bulk run of its own. The plane waves fade out smoothly around 510 eV in r²SCAN, 480 eV in PBEsol and 570 eV in LAK. The conductance per area, G, is averaged over the electrons' energies at 300 K, with the atoms at rest, and is summed over 100 inequivalent k-points in r²SCAN, on a fixed mesh of 14×14. With G₁ and G₂ the perfect crystals' ballistic conductances, the specific resistance is 1/G − (1/G₁ + 1/G₂)/2, a formula that takes the arriving electrons' directions to be randomised. 1 fΩ m² is 10⁻¹⁵ Ω m².", "adhesion": "The work of adhesion parts two materials. A bare lead is left with a perfect, pure face, for which any atoms come from or go to its bulk, and a film stays on its other side. The stack has the same layers from both ends, so only its upper side was parted. Each half keeps the stack's plane lattice, and was shaken and relaxed by r²SCAN, with no search for reconstructions. The energies are single points with 28 k-points and 0.15 eV of smearing, extrapolated to none, each with a search for lower electronic states, which tries other magnetic orders in r²SCAN only. PBEsol and RPBE use r²SCAN's structures, scaled evenly to their own mean volume of the two leads."}, "checks_and_errors": {"resistance": "This method missed its lab check. On sharp joins of 27 pairs of elemental metals, the main method differed from the resistances measured in cold, mostly sputtered multilayers by a factor of 1.8 on average, with 16 too high, and several off by over threefold. A magnet counted by a quarter of the sum of its two spins' resistances. Without the 4 pairs that mix most in those samples the mean factor was 1.6. Where two pairs' measurements differ by over 75%, it ordered them rightly 83% of the time. Through a layer of h-BN it was many orders of magnitude under the one measurement, whose transferred sheet may not have been in clean contact. We found no usable measurement for a conducting liner, a residue or a compound's join. As a second code, SIESTA with TBtrans repeated 88 of our smaller junctions in PBEsol, on the same structures and by the same formula. Of those, 53 had a liner or residue, and 81 were drawn at random. It gave no result on 2 more. It hadn't finished 2 more. Our DFT code's whole resistance differed from SIESTA's by a median 1.9%, and by at most 17%.", "adhesion": "Works of adhesion missed our lab check, on 12 similar pairs, nearly all with Cu. Clean cells at 0 K differed from the measurements, most of which were made hot, by 99% of their size on average (10 too high).", "our_tests_of_these_stacks": "In 12 stacks, longer leads with refined k-points moved the resistance by under 4%, but by 9% through graphene. In eight, denser k-points moved the work by under 1%. Relaxing 4 Å more of each lead moved the work by up to 3%, and the resistance by up to 4% in six joins and by 5, 9 and 21% through three crystalline films. In 11 such stacks drawn at random, a search of twice the effort from another seed found a form over 0.01 J/m² lower once, by 0.08 J/m². The match matters more: Mo(001) | TiN(001) | Mo(001) had about three times the resistance and twice the adhesion with Mo[100] along TiN[110], atom for atom, as with their cube axes aligned, at 8:9 cells.", "limits": "The film has no vacancies or grain boundaries, and its atoms are at rest, so it lacks a real film's own resistivity, and its resistance needn't rise with its thickness. A real liner is often amorphous, off its formula or oxidised. A small repeat has no widely spaced misfit dislocations, and fixes the crystals' orientation and strain."}, "layers_in_r²SCAN": {"lower Ru": {"crystal": "hcp", "surface_cells": 9, "principal_strains_in_the_plane_percent": [-0.8, -0.8], "strain_along_the_normal_percent": 0.4}, "TiN": {"crystal": "rock salt", "surface_cells": 7, "principal_strains_in_the_plane_percent": [1.6, 1.6], "height_from_its_lowest_atom_to_its_highest_A": 7.52, "mean_and_largest_distance_of_an_atom_from_its_crystal's_site_A": [0.08, 0.25], "least_angle_between_its_closest_rows_of_metal_atoms_and_those_of_the_crystal_below_deg": 19}, "upper Ru": {"crystal": "hcp", "surface_cells": 9, "principal_strains_in_the_plane_percent": [-0.8, -0.8], "strain_along_the_normal_percent": 0.4, "least_angle_between_its_closest_rows_of_metal_atoms_and_those_of_the_crystal_below_deg": 19}, "atoms_added_to_the_lower_and_the_upper_lead's_perfect_face": [0, 0]}, "resistance": {"by_method": {"r²SCAN": {"specific_resistance_fOhm_m2": 1.97, "conductance_per_fOhm_m2": 0.3909, "perfect_crystal's_ballistic_conductance_per_fOhm_m2": 1.71, "percent_of_channels_reflected": 77.1, "change_in_the_resistance_on_every_other_k_point_percent": -4.1}, "PBEsol": {"specific_resistance_fOhm_m2": 1.83, "conductance_per_fOhm_m2": 0.4133, "perfect_crystal's_ballistic_conductance_per_fOhm_m2": 1.7, "percent_of_channels_reflected": 75.7, "change_in_the_resistance_on_every_other_k_point_percent": -3.8}, "LAK": {"specific_resistance_fOhm_m2": 2.12, "conductance_per_fOhm_m2": 0.3704, "perfect_crystal's_ballistic_conductance_per_fOhm_m2": 1.72, "percent_of_channels_reflected": 78.4, "change_in_the_resistance_on_every_other_k_point_percent": -4.2}}, "range_across_methods_as_percent_of_their_mean": 14.5, "what_it_adds_to_a_via_of_10_by_10_nm_in_r²SCAN_ohm": 19.7}, "adhesion": {"TiN | upper Ru": {"work_of_adhesion_J_m2": {"r²SCAN": 2.58, "PBEsol": 3.19, "RPBE": 1.83}, "work_functions_of_the_parted_faces_in_r²SCAN_eV": {"lower half": 6.55, "upper half": 4.99}}}, "other_low_forms": [{"r²SCAN_energy_over_the_given_form_J_m2": 0.005, "r²SCAN_specific_resistance_fOhm_m2": 1.97}], "with_copper_for_comparison": {"Cu(111) | 7 atomic planes of N-terminated TiN(111) | Cu(111)": {"specific_resistance_fOhm_m2": {"r²SCAN": 2.62, "PBEsol": 2.2, "LAK": 2.89}, "work_of_adhesion_J_m2": {"r²SCAN": 1.85, "PBEsol": 2.19, "RPBE": 0.94}}}, "bonds_and_charges_in_r²SCAN": {"lower Ru | TiN": {"spacing_of_the_two_first_layers_A": 1.77, "their_ranges_of_heights_A": [0.13, 0.38], "pairs_of_the_two_materials": {"Ru-N": {"shortest_A": 2.0, "within_2.59_A": {"per_nm2": 21.4, "mean_A": 2.11}}, "Ru-Ti": {"shortest_A": 2.83, "within_3.48_A": {"per_nm2": 26.7, "mean_A": 3.12}}}, "atoms_at_the_interface": {"lower Ru": {"Ru": {"atoms": 9, "mean_bader_charge_e": 0.27}}, "TiN": {"N": {"atoms": 7, "mean_bader_charge_e": -1.46}}}}, "TiN | upper Ru": {"spacing_of_the_two_first_layers_A": 1.77, "their_ranges_of_heights_A": [0.38, 0.13], "pairs_of_the_two_materials": {"N-Ru": {"shortest_A": 2.0, "within_2.59_A": {"per_nm2": 21.4, "mean_A": 2.11}}, "Ti-Ru": {"shortest_A": 2.83, "within_3.48_A": {"per_nm2": 26.7, "mean_A": 3.12}}}, "atoms_at_the_interface": {"TiN": {"N": {"atoms": 7, "mean_bader_charge_e": -1.46}}, "upper Ru": {"Ru": {"atoms": 9, "mean_bader_charge_e": 0.27}}}}, "the leads' deeper relaxed planes": {"lower Ru": {"Ru": {"atoms": 18, "mean_bader_charge_e": 0.01}}, "upper Ru": {"Ru": {"atoms": 18, "mean_bader_charge_e": 0.01}}}, "net_bader_charge_e_per_nm2": {"lower Ru": 4.6, "TiN": -9.2, "upper Ru": 4.6}}, "structure": {"about": "The relaxed slab. Its first 18 atoms and its next 18 are perfect crystal, which the lower and the upper lead continue.", "cell_A": [[8.0479, 0.0, 0.0], [-4.024, 6.9697, 0.0], [0.0, 0.0, 41.0]], "atoms_A": [["Ru", 0.0, 0.0, 8.64], ["Ru", -1.341, 2.323, 8.64], ["Ru", -2.683, 4.646, 8.64], ["Ru", 2.683, 0.0, 8.64], ["Ru", 1.341, 2.323, 8.64], ["Ru", 0.0, 4.646, 8.64], ["Ru", 5.365, 0.0, 8.64], ["Ru", 4.024, 2.323, 8.64], ["Ru", 2.683, 4.646, 8.64], ["Ru", -2.683, 6.195, 6.5], ["Ru", 0.0, 1.549, 6.5], ["Ru", -1.341, 3.872, 6.5], ["Ru", 0.0, 6.195, 6.5], ["Ru", 2.683, 1.549, 6.5], ["Ru", 1.341, 3.872, 6.5], ["Ru", 2.683, 6.195, 6.5], ["Ru", 5.365, 1.549, 6.5], ["Ru", 4.024, 3.872, 6.5], ["Ru", -1.34, 2.32, 31.955], ["Ru", -2.681, 4.644, 31.955], ["Ru", 0.001, -0.003, 31.955], ["Ru", 1.343, 2.32, 31.955], ["Ru", 0.001, 4.644, 31.955], ["Ru", 2.684, -0.003, 31.955], ["Ru", 4.025, 2.32, 31.955], ["Ru", 2.684, 4.644, 31.955], ["Ru", 5.367, -0.003, 31.955], ["Ru", 5.367, 3.095, 34.095], ["Ru", 4.025, 5.418, 34.095], ["Ru", 6.708, 0.772, 34.095], ["Ru", 0.001, 3.095, 34.095], ["Ru", -1.34, 5.418, 34.095], ["Ru", 1.343, 0.772, 34.095], ["Ru", 2.684, 3.095, 34.095], ["Ru", 1.343, 5.418, 34.095], ["Ru", 4.025, 0.772, 34.095], ["Ru", -2.733, 6.154, 14.976], ["Ru", 0.06, 1.528, 14.976], ["Ru", -1.358, 3.829, 15.11], ["Ru", -0.028, 6.236, 15.109], ["Ru", 2.706, 1.509, 14.995], ["Ru", 1.388, 3.878, 15.109], ["Ru", 2.672, 6.261, 14.977], ["Ru", 5.389, 1.592, 14.995], ["Ru", 3.975, 3.876, 14.995], ["Ru", 0.0, 0.002, 12.895], ["Ru", -1.337, 2.327, 12.935], ["Ru", -2.656, 4.635, 12.934], ["Ru", 2.682, -0.002, 12.935], ["Ru", 1.34, 2.354, 12.934], ["Ru", -0.001, 4.648, 12.924], ["Ru", 1.317, 6.955, 12.934], ["Ru", 4.023, 2.325, 12.928], ["Ru", 2.679, 4.651, 12.934], ["Ru", -2.685, 6.197, 10.766], ["Ru", 0.003, 1.549, 10.767], ["Ru", -1.335, 3.871, 10.777], ["Ru", -0.006, 6.194, 10.777], ["Ru", 2.683, 1.551, 10.785], ["Ru", 1.341, 3.881, 10.777], ["Ru", 2.683, 6.201, 10.767], ["Ru", 5.366, 1.552, 10.786], ["Ru", 4.023, 3.876, 10.786], ["N", 3.457, 0.603, 16.76], ["N", 0.53, 1.667, 16.918], ["N", 5.795, 2.692, 16.76], ["N", 2.816, 3.671, 16.758], ["N", 0.0, 4.646, 16.538], ["N", -2.844, 5.673, 16.917], ["N", 2.311, 6.593, 16.918], ["Ti", 0.586, 6.308, 17.868], ["Ti", 1.71, 0.362, 17.789], ["Ti", 6.875, 1.297, 17.788], ["Ti", 4.023, 2.321, 17.649], ["Ti", 1.148, 3.302, 17.868], ["Ti", -1.739, 4.32, 17.869], ["Ti", 3.484, 5.302, 17.789], ["N", 5.168, 1.004, 19.076], ["N", 2.309, 1.987, 19.075], ["N", -0.569, 2.989, 19.108], ["N", 4.591, 3.971, 19.076], ["N", 1.716, 4.979, 19.108], ["N", -1.15, 5.964, 19.108], ["N", -0.001, -0.003, 19.143], ["Ti", 2.3, 6.624, 20.328], ["Ti", 3.458, 0.657, 20.267], ["Ti", 0.563, 1.66, 20.328], ["Ti", 5.746, 2.663, 20.267], ["Ti", 2.864, 3.641, 20.266], ["Ti", -0.001, 4.643, 20.297], ["Ti", -2.867, 5.646, 20.329], ["N", 6.902, 1.314, 21.519], ["N", 4.023, 2.32, 21.451], ["N", 1.148, 3.323, 21.486], ["N", -1.718, 4.308, 21.486], ["N", 3.455, 5.316, 21.519], ["N", 0.567, 6.298, 21.486], ["N", 1.713, 0.33, 21.52], ["Ti", -0.001, -0.003, 22.944], ["Ti", 5.195, 1.021, 22.807], ["Ti", 2.312, 1.955, 22.806], ["Ti", -0.588, 2.979, 22.726], ["Ti", 4.562, 3.985, 22.806], ["Ti", 1.736, 4.967, 22.727], ["Ti", -1.15, 5.985, 22.727], ["N", 0.565, 1.715, 23.835], ["N", 5.735, 2.695, 23.677], ["N", 2.842, 3.614, 23.677], ["N", -0.001, 4.642, 24.056], ["N", -2.818, 5.616, 23.836], ["N", 2.251, 6.596, 23.835], ["N", 3.492, 0.651, 23.677], ["Ru", 5.376, 3.028, 25.618], ["Ru", 4.073, 5.414, 25.601], ["Ru", 6.684, 0.727, 25.6], ["Ru", 0.028, 3.053, 25.485], ["Ru", -1.388, 5.411, 25.487], ["Ru", 1.319, 0.811, 25.6], ["Ru", 2.733, 3.135, 25.618], ["Ru", 1.358, 5.46, 25.486], ["Ru", 3.964, 0.791, 25.619], ["Ru", -1.316, 2.334, 27.661], ["Ru", -2.678, 4.638, 27.661], ["Ru", 0.001, -0.005, 27.667], ["Ru", 1.343, 2.322, 27.66], ["Ru", 0.002, 4.641, 27.671], ["Ru", -1.339, 6.935, 27.661], ["Ru", 4.025, 2.318, 27.7], ["Ru", 2.656, 4.655, 27.661], ["Ru", 5.361, -0.007, 27.66], ["Ru", 5.366, 3.088, 29.828], ["Ru", 4.025, 5.414, 29.809], ["Ru", 6.707, 0.769, 29.809], ["Ru", 0.007, 3.096, 29.818], ["Ru", -1.34, 5.408, 29.818], ["Ru", 1.342, 0.769, 29.81], ["Ru", 2.686, 3.093, 29.829], ["Ru", 1.336, 5.418, 29.818], ["Ru", 4.022, 0.771, 29.829]]}, "run_times": ["r²SCAN relaxation of a bulk crystal, in our DFT code, 2 runs (2 atoms): 5 to 8 s each on 8 vCPUs (AMD EPYC).", "r²SCAN relaxation of the bulk crystals on their common plane lattice, in our DFT code (2 atoms): 35 s on 8 vCPUs (AMD EPYC).", "search for the stack's forms with the learned potentials PET-MAD-XS and PET-MAD, 2 runs (139 atoms): 675 to 747 s each on 16 vCPUs (AMD EPYC, Intel Xeon).", "r²SCAN relaxation of the stack, in our DFT code, 6 runs (138 to 139 atoms): 21 to 38 s each on one H200.", "r²SCAN single point of a strained bulk crystal, in our DFT code (2 atoms): 17 s on 8 vCPUs (AMD EPYC).", "r²SCAN single point, in our DFT code, 4 runs (45 to 139 atoms): 32 to 87 s each on one H200.", "r²SCAN relaxation of one of the parted halves, in our DFT code, 2 runs (45 to 94 atoms): 9 to 15 s each on one H200.", "PBEsol relaxation of a bulk crystal, in our DFT code (2 atoms): 10 s on 8 vCPUs (AMD EPYC).", "PBEsol single point, in our DFT code, 3 runs (45 to 139 atoms): 16 to 37 s each on one H200.", "RPBE relaxation of a bulk crystal, in our DFT code (2 atoms): 10 s on 8 vCPUs (AMD EPYC).", "RPBE single point, in our DFT code, 3 runs (45 to 139 atoms): 20 to 42 s each on one H200.", "r²SCAN transmission in our DFT code, 2 runs (238 atoms): 121 to 127 s each on one H200.", "PBEsol transmission in our DFT code (238 atoms): 122 s on one H200.", "LAK transmission in our DFT code (238 atoms): 149 s on one H200."]}